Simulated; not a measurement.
{"fragment": "O2", "formula": "O2", "covered_by": "(Cp)*, 3 in the cell, or 1.7 a nm²", "abbreviations": {"Cp": "cyclopentadienyl, C5H5"}, "face": "Rh(211)", "about": "Part of a network of reactions for the thermal atomic layer deposition of Rh on itself. The slab was cut from the crystal at rev-vdW-DF2's lattice (a = 3.811 Å), and is 8.4 Å thick, with its lowest 50% of atoms held. It has (111) terraces three atoms wide, between (100) steps. In rev-vdW-DF2's tests of this slab with Cl, CO and an adatom, a finer k-mesh than the energies' moved an energy of adsorption by up to 0.02 eV (1.3%), a wider cell (where the site was the same) by 0.006 eV (0.4%), and more held layers by 0.03 eV (1.7%), where the percentages are of those energies' mean size. The clean slab has no moment in rev-vdW-DF2, but r²SCAN+rVV10 has a magnetic state that is 2 meV an atom lower, which isn't used.", "method": "Plane-wave PAW DFT in our DFT code. rev-vdW-DF2 made the structures and vibrations, from starts that learned potentials proposed, and r²SCAN+rVV10, optB88-vdW and RPBE are single points on those structures. optB88-vdW is close kin to rev-vdW-DF2, so their agreement shows little. RPBE has no dispersion, so it binds large fragments too weakly, to the slab and to each other. A star marks what is adsorbed. Energies are electronic, with no zero-point energy unless they say so. PET-MAD ran with D3 dispersion. The slab is Rh120, with its lowest 60 atoms held, in a cell of 1.78 nm² by 25 Å, with a dipole correction. Its k-mesh is 2×2 shifted for structures and 2×2 shifted for energies, which are extrapolated from a Gaussian smearing of 0.2 eV. Each energy had a search for lower electronic states. rev-vdW-DF2's also tested for a magnet, and the other methods have spin only where it found one. In a bond or a structure the slab's atoms are marked (s) and the layer's (l), and z is from the slab's highest atom under the layer alone. Atoms count as bonded within 1.22 times the sum of their covalent radii plus 0.1 Å, and hollows of different stacking aren't told apart. Wavenumbers are with the slab held still, so by the reduced mass the stretch of a bond to one of its atoms is too low, by up to about half where that atom is much the lighter. The layer is held still too, so the stretch of a heavy atom's bond to one of its light atoms can be several times too low. The layer's copies are spectators, and whatever the equation names is added to them. Every structure has that same count, which stay whole on the slab but are arranged anew, and its energy is taken against the layer alone, as its own search arranged it, which needn't be the lowest way. What is added can squeeze the spectators into the rest of a small cell, which can cost more than on a wide face at this coverage. Only a metal atom that is added, bare or in a complex, may bond to spectators, and not if one of its ligands is their like. Any other bond to one counts as another species, and so as another step. Whether such a layer would form, or last at a process's temperature, isn't tested here.", "the_layer_alone_in_rev-vdW-DF2": {"copies_by_their_bonds": {"C to 1 Rh (×5)": 3}}, "known_errors": ["Against 9 binding energies of H, O and small molecules on Ru, Rh and Ir, derived from measurements, the mean absolute error was 0.33 eV (29% of the mean size) in rev-vdW-DF2, 0.49 (43%) in r²SCAN+rVV10, 0.33 (29%) in optB88-vdW and 0.29 (25%) in RPBE. In rev-vdW-DF2, all of them were too strong. RPBE's error is mostly that of NH₃ and two alkanes, which it binds too weakly or not at all. In rev-vdW-DF2, 7 differences between them of over 0.2 eV (0.61 on average) were 25% off, and 100% had the right sign. So rev-vdW-DF2 missed our pass mark (0.2 eV and 25%, with differences under 50% off and 85% right in sign). Trends between faces are barely tested. No measured case had a halogen, a precursor or a large ligand, or was on Mo or a compound.", "That check is of clean faces. Among spectators only two values were checked, water's binding among O on Ru and CO's barrier to burning among O on Rh (with 0.44 of a layer, against the measured 0.5), and the mean absolute error was 0.18 eV (20% of the mean size) in rev-vdW-DF2, 0.33 (37%) in r²SCAN+rVV10, 0.18 (21%) in optB88-vdW and 0.27 (30%) in RPBE. These are too few for a pass.", "A lower arrangement may exist. A fragment that is no step's reactant has seldom had such a start.", "Of 161 random states and tops on covered faces, a search twice as long from another seed found one lower by over 0.1 eV for 29 (18%), by 1.12 eV at most, and only a higher one for 25. It found one for 1 of the 2 that had none.", "In 14 random cases with no spin in the narrower cells, VASP's r²SCAN+rVV10 gave the saddles' heights over their two ends within 0.008 eV of this program's on average (1.0% of their mean size), and 0.04 eV at worst."], "search": "The learned potential PET-MAD relaxed 56 starts, and then 32 changes to the lowest. The starts brought the free molecule down onto the layer or into a hole in it, or took its poses from the clean face, so a lower form may lie behind a barrier. Some were set aside, as it broke up (7 starts). Another learned potential relaxed the lowest again. DFT relaxed 4 of the proposed structures.", "reaction": "O2(g) → O2*", "its_energy_eV": {"covered": {"rev-vdW-DF2": -2.38, "r²SCAN+rVV10": -2.33, "optB88-vdW": -2.42, "RPBE": -1.74, "range": "0.68 eV, 31% of their mean size (0.09 eV without RPBE)", "signs": "agree"}}, "in_rev-vdW-DF2": {"bonded": "O to 1 Rh (×2)", "bonds_to_the_slab_Å": {"O1–Rh(s)": [1.93], "O2–Rh(s)": [1.93]}, "own_bonds_Å": {"O1–O2": 1.4}, "bader_charge_e": -0.73, "bader_charges_e": {"O1": -0.36, "O2": -0.37}, "work_function_eV": {"the_layer_alone": 4.18, "with_it": 4.38}, "wavenumbers_cm-1": "75 228 241 445 507 729", "to_the_nearest_spectators_Å": ["O1–H(l) 2.68", "O2–H(l) 3.40", "O2–H(l) 5.03"], "structure_Å": "O1 0.00 0.00 1.75; O2 0.28 -1.37 1.75; Rh(s) -0.70 0.51 0.02; Rh(s) -0.16 -2.11 0.02; H(l) 2.47 1.03 1.63; H(l) -1.40 -4.32 2.07; H(l) 4.98 -3.13 2.06"}, "notes": ["So that value says nothing of the layer's effect, and isn't given."], "doubts": ["Some of these results are doubtful; see the notes after them."], "notes_on_the_results": {"doubts": ["On PET-MAD 7 of 56 starts of O2* broke up, so it may split where it reaches the slab, as most of those starts put it in a ready hole in the layer. Its state is only the lowest that stayed whole."]}, "run_times": ["a search for a fragment's layers with the learned potential PET-MAD (220 atoms): 8,551 s on 16 vCPUs (AMD EPYC).", "anneals by molecular dynamics, and relaxations with a learned potential, and not DFT (150 atoms): 144 s on one shared H100.", "relaxations with a learned potential, and not DFT, 2 runs (150 to 152 atoms): 1 to 2 s each on one shared H100.", "rev-vdW-DF2 relaxation of a slab in our DFT code, 9 runs (150 to 152 atoms): 359 to 1,246 s each on 16 vCPUs (AMD EPYC, Intel Xeon).", "rev-vdW-DF2 single point on a slab in our DFT code, with a search for lower electronic states, 4 runs (150 to 152 atoms): 117 to 570 s each on 16 vCPUs (AMD EPYC, Intel Xeon).", "a search for a fragment's poses with the learned potential PET-MAD (122 atoms): 332 s on 16 vCPUs (Intel Xeon).", "a search for a fragment's poses among spectators with the learned potential PET-MAD (152 atoms): 507 s on 16 vCPUs (AMD EPYC).", "r²SCAN+rVV10 single point on a slab in our DFT code, with a search for lower electronic states, 2 runs (150 to 152 atoms): 335 to 403 s each on 16 vCPUs (AMD EPYC).", "optB88-vdW single point on a slab in our DFT code, with a search for lower electronic states, 2 runs (150 to 152 atoms): 121 to 198 s each on 16 vCPUs (AMD EPYC, Intel Xeon).", "RPBE single point on a slab in our DFT code, with a search for lower electronic states, 2 runs (150 to 152 atoms): 78 to 380 s each on 16 vCPUs (AMD EPYC, Intel Xeon).", "rev-vdW-DF2 force constants of an adsorbate by finite differences in our DFT code (152 atoms): 831 s on 16 vCPUs (AMD EPYC)."]}